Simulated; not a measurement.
{"material": "amorphous SiO₂/largely crystalline HfO₂ with an oxide layer of 75% Mg and 25% Zr", "family": "dipole layers between amorphous silica and largely crystalline hafnia", "design": {"dopant": "Zr", "codopant": "Mg", "share": 75}, "added_cations_1e14_per_cm2": {"Mg": 5.44, "Zr": 1.81}, "method": "Learned potentials made this structure. NEP89 quenched the two films, and PET-MAD relaxed them, and then, with every mass set to 25 u, melted the middle of the stack at 5000 K, held it at 3200 K for 4.5 ps, cooled it to 1400 K in 9 ps and then to 100 K, and relaxed it. r²SCAN at 500 eV (PAW, Γ point, dipole correction) then relaxed it for up to 12 steps, towards 0.12 eV/Å. Atoms tagged 0 stayed where the potentials put them, and those tagged 2 moved as one body. The undoped stacks' and crystalline oxides' values were calculated beforehand in the DFT code, with the same PAW files. A threshold shift is the vacuum step of a blank, which is the same stack with a layer of HfO₂, less this stack's.", "check_against_measurements": "This method missed its check: for six elements, differences between mean shifts were 0.32 V off, where 0.25 was allowed and predicting no change gives 0.44. That supports a large change's direction, and not its size. The other quantities are unchecked. No measured shift was compared for Zr.", "limits": "There is no silicon channel, gate metal or fixed charge, and the layer was put at the interface by hand. The potentials have no explicit long-range electrostatics. PET-MAD's energies favour large dipoles more than r²SCAN's do, so it probably exaggerates differences between layers. The slab's free faces can set its gap. The melt's height is fixed by an assumed volume for each oxide, which the added thickness mostly repeats.", "note": "This is one small glass. Its step scatters from glass to glass by 0.6 to 1.2 V, depending on the layer, so only the mean of many is a prediction. A state's shares are as the DFT code divides it among the atoms, and another division would give other shares.", "zero_of_the_shifts": "The blank only adds HfO₂ to HfO₂, which should shift nothing, yet its vacuum step lies 0.26 ± 0.05 V from that of the stack with no layer, for an unknown cause. So the zero of these shifts is unsure by about that much, and those from the blank were mostly more negative than the measured ones. This layer's mean shift is negative from the blank and positive from the stack with no layer, so the calculation doesn't show which way it moves a threshold.", "threshold_shift_of_all_cells_V": {"mean": -0.155, "standard_error": 0.074, "cells": 128, "mean_from_the_stack_with_no_layer": 0.11}, "r2SCAN": {"vacuum_step_hafnia_less_silica_eV": -0.947, "slab_gap_eV": 4.344, "highest_filled_state_shares": {"O": 0.95, "Si": 0.02, "Hf": 0.01, "Zr": 0.01, "Mg": 0.01}, "lowest_empty_state_shares": {"O": 0.39, "Si": 0.0, "Hf": 0.61, "Zr": 0.0, "Mg": 0.0}, "threshold_shift_V": -0.748, "largest_force_left_eV_per_angstrom": 0.039, "dopants": {"Mg": {"effective_coordination_number": 4.45, "oxygen_bond_angstrom": 2.037, "share_of_its_oxygens_on_Si": 0.79, "share_of_its_oxygens_on_Hf": 0.42}, "Zr": {"effective_coordination_number": 5.64, "oxygen_bond_angstrom": 2.1, "share_of_its_oxygens_on_Si": 0.69, "share_of_its_oxygens_on_Hf": 0.54}}, "Si_O_Si_bridges": 38, "oxygens_on_one_Si": 20, "O_O_bonds": 0}, "structure_from_the_learned_potentials": {"cell_angstrom": [10.5, 10.5, 28.0], "elements": "O O O O O Si Si O O O O O O O Si O O Si O O O Si Si Si Si O O Si O O O Si O Si O O O O O O O Si O O O Si O Si O O Si Si O O Si O Si O O Si Si O O O Si O Si O O Si O Si O O O O Hf Hf O Hf Hf O O O O O O O O Hf O O Hf Hf O Hf O Hf Hf O O O Hf O Hf Hf O Hf O Hf O O O O Hf O Hf Hf O Hf O Hf O Hf O O O O O O O O O O O O O O O Hf Hf Hf O O O O O Zr Mg Mg O O O Mg O Mg O Mg O Mg O Zr", "tags": "000100001100000111100001011101001111100100100110101111101101001110011110211212212211111222212122211111211222112122121222111211122212112221212112111111111111111111", "positions_angstrom": [[8.595, 2.858, 5.058], [7.49, 2.323, 7.368], [4.572, 2.184, 7.652], [5.451, 5.929, 10.748], [8.938, 7.068, 8.309], [7.246, 3.088, 5.959], [4.482, 1.883, 6.063], [7.182, 4.684, 6.242], [9.525, 10.286, 13.576], [4.666, 0.372, 9.436], [0.291, 10.341, 7.722], [3.583, 8.041, 5.606], [9.866, 8.601, 6.016], [5.073, 6.066, 6.17], [10.054, 2.414, 5.66], [0.241, 3.87, 11.152], [4.11, 4.14, 12.261], [4.21, 1.962, 9.253], [2.571, 9.616, 13.24], [5.875, 2.416, 5.379], [7.478, 7.368, 6.208], [3.532, 6.531, 6.21], [8.811, 2.454, 8.29], [6.005, 7.029, 9.657], [6.568, 6.095, 6.745], [9.003, 3.864, 9.17], [2.971, 9.17, 10.57], [2.153, 0.514, 13.951], [2.935, 6.519, 7.731], [3.269, 5.002, 9.882], [10.207, 0.818, 5.322], [3.209, 9.513, 6.194], [9.156, 7.584, 14.085], [6.305, 5.346, 14.364], [8.041, 9.9, 18.479], [1.286, 0.188, 15.342], [9.04, 1.148, 9.253], [2.65, 5.409, 5.396], [6.499, 6.269, 8.366], [2.752, 2.11, 9.875], [4.184, 0.282, 5.818], [2.167, 3.931, 5.937], [0.805, 5.558, 9.152], [8.343, 9.506, 7.835], [10.048, 2.59, 7.27], [8.904, 7.536, 9.869], [1.325, 1.464, 12.97], [9.527, 10.202, 8.732], [9.419, 6.192, 10.73], [0.786, 3.398, 5.234], [4.538, 4.481, 10.742], [3.238, 8.674, 12.111], [9.648, 9.014, 9.928], [5.013, 8.228, 9.315], [0.064, 4.501, 14.925], [2.064, 4.099, 7.572], [3.914, 9.447, 9.257], [5.15, 3.161, 9.997], [1.741, 9.798, 5.598], [10.151, 4.757, 9.996], [8.673, 8.107, 7.04], [3.147, 9.31, 7.796], [6.828, 6.226, 15.613], [4.867, 8.86, 12.463], [5.745, 9.87, 13.55], [3.262, 2.797, 5.533], [2.335, 5.307, 8.642], [7.334, 7.661, 10.417], [7.151, 8.994, 13.2], [8.566, 9.085, 14.064], [4.952, 6.303, 14.018], [0.245, 10.005, 6.132], [4.061, 2.777, 22.875], [4.794, 2.767, 19.29], [3.394, 3.857, 14.804], [1.619, 2.776, 22.936], [9.179, 1.109, 18.83], [2.768, 4.526, 22.51], [9.269, 8.025, 20.922], [1.431, 9.986, 17.564], [0.18, 6.275, 21.412], [9.309, 9.781, 22.872], [5.225, 6.319, 19.285], [5.478, 4.516, 17.42], [1.024, 5.043, 13.746], [5.338, 9.721, 19.226], [2.808, 6.415, 18.683], [9.309, 2.78, 22.874], [6.867, 2.778, 22.929], [2.768, 1.025, 22.509], [6.548, 1.028, 21.111], [5.423, 7.948, 17.282], [8.014, 4.527, 22.503], [3.982, 4.607, 18.751], [1.619, 9.774, 22.934], [0.182, 2.777, 21.406], [9.271, 1.034, 20.918], [2.409, 2.666, 16.006], [4.274, 0.904, 18.741], [7.845, 2.573, 18.548], [9.085, 4.754, 14.425], [3.378, 1.358, 14.625], [2.768, 8.024, 22.512], [10.265, 0.772, 17.174], [1.61, 6.633, 17.094], [5.43, 6.278, 21.402], [6.544, 4.528, 21.112], [8.015, 8.027, 22.504], [2.791, 9.849, 19.096], [6.855, 2.961, 16.787], [4.021, 1.028, 20.924], [2.711, 6.525, 15.438], [6.868, 6.278, 22.927], [4.061, 9.78, 22.881], [9.282, 8.037, 18.741], [4.02, 8.032, 20.925], [3.958, 8.15, 18.791], [8.018, 1.028, 22.501], [1.296, 1.027, 21.12], [0.184, 9.775, 21.405], [2.832, 8.488, 17.012], [9.264, 4.579, 18.832], [2.763, 1.221, 17.439], [5.43, 2.777, 21.403], [8.068, 7.711, 17.161], [8.197, 2.054, 15.704], [10.358, 2.85, 19.28], [1.294, 4.528, 21.124], [1.621, 6.275, 22.942], [4.064, 6.278, 22.878], [0.033, 9.8, 19.276], [6.869, 9.778, 22.93], [7.142, 5.694, 13.001], [2.563, 4.054, 17.474], [9.266, 4.533, 20.919], [4.017, 4.532, 20.922], [9.309, 6.277, 22.883], [5.822, 1.013, 17.218], [1.296, 8.022, 21.123], [6.708, 9.595, 16.942], [5.43, 9.778, 21.406], [6.66, 6.22, 17.719], [8.006, 6.252, 19.225], [6.546, 8.029, 21.113], [0.137, 5.452, 16.29], [8.103, 4.685, 17.179], [8.18, 9.789, 15.537], [2.99, 5.502, 13.664], [9.089, 5.89, 12.847], [6.085, 7.23, 12.496], [5.414, 9.366, 15.082], [0.466, 2.956, 15.373], [5.71, 0.901, 13.243], [4.786, 2.58, 13.775], [0.296, 8.194, 17.292], [1.529, 2.454, 11.332], [6.131, 3.778, 14.783], [4.275, 7.791, 15.548], [0.02, 6.207, 19.082], [8.796, 6.39, 15.68], [2.871, 7.139, 12.357], [9.765, 1.021, 15.158]]}, "structure_after_r2SCAN": {"cell_angstrom": [10.5, 10.5, 28.0], "elements": "O O O O O Si Si O O O O O O O Si O O Si O O O Si Si Si Si O O Si O O O Si O Si O O O O O O O Si O O O Si O Si O O Si Si O O Si O Si O O Si Si O O O Si O Si O O Si O Si O O O O Hf Hf O Hf Hf O O O O O O O O Hf O O Hf Hf O Hf O Hf Hf O O O Hf O Hf Hf O Hf O Hf O O O O Hf O Hf Hf O Hf O Hf O Hf O O O O O O O O O O O O O O O Hf Hf Hf O O O O O Zr Mg Mg O O O Mg O Mg O Mg O Mg O Zr", "tags": "000100001100000111100001011101001111100100100110101111101101001110011110211212212211111222212122211111211222112122121222111211122212112221212112111111111111111111", "positions_angstrom": [[8.595, 2.858, 5.058], [7.49, 2.323, 7.368], [4.572, 2.184, 7.652], [5.472, 5.994, 10.688], [8.938, 7.068, 8.309], [7.246, 3.088, 5.959], [4.482, 1.883, 6.063], [7.182, 4.684, 6.242], [9.895, 10.382, 13.262], [4.702, 0.419, 9.417], [0.291, 10.341, 7.722], [3.583, 8.041, 5.606], [9.866, 8.601, 6.016], [5.073, 6.066, 6.17], [10.054, 2.414, 5.66], [0.214, 3.951, 11.192], [4.327, 4.168, 12.201], [4.235, 2.004, 9.256], [2.903, 9.87, 12.973], [5.875, 2.416, 5.379], [7.478, 7.368, 6.208], [3.532, 6.531, 6.21], [8.811, 2.454, 8.29], [6.038, 7.086, 9.62], [6.568, 6.095, 6.745], [9.012, 3.868, 9.16], [3.106, 9.106, 10.483], [2.473, 0.634, 13.85], [2.935, 6.519, 7.731], [3.269, 5.014, 9.89], [10.207, 0.818, 5.322], [3.209, 9.513, 6.194], [9.518, 7.702, 13.788], [6.747, 5.438, 14.177], [8.618, 10.04, 18.233], [1.708, 0.079, 15.184], [9.037, 1.148, 9.245], [2.65, 5.409, 5.396], [6.499, 6.269, 8.366], [2.806, 2.168, 9.95], [4.184, 0.282, 5.818], [2.167, 3.931, 5.937], [0.807, 5.55, 9.125], [8.343, 9.506, 7.835], [10.048, 2.59, 7.27], [8.94, 7.562, 9.851], [1.386, 1.586, 13.098], [9.527, 10.202, 8.732], [9.489, 6.233, 10.664], [0.786, 3.398, 5.234], [4.617, 4.534, 10.666], [3.53, 8.758, 12.017], [9.686, 9.028, 9.919], [5.154, 8.324, 9.167], [0.491, 4.605, 14.848], [2.064, 4.099, 7.572], [4.0, 9.48, 9.19], [5.209, 3.226, 9.893], [1.741, 9.798, 5.598], [10.147, 4.774, 9.97], [8.673, 8.107, 7.04], [3.147, 9.31, 7.796], [7.34, 6.333, 15.383], [5.173, 8.948, 12.293], [6.076, 9.99, 13.344], [3.262, 2.797, 5.533], [2.335, 5.307, 8.642], [7.375, 7.688, 10.398], [7.493, 9.134, 12.976], [8.941, 9.211, 13.792], [5.39, 6.404, 13.876], [0.245, 10.005, 6.132], [4.714, 2.944, 22.61], [5.376, 2.929, 19.018], [3.942, 4.008, 14.784], [2.273, 2.943, 22.67], [9.753, 1.277, 18.573], [3.422, 4.692, 22.244], [9.922, 8.192, 20.656], [1.956, 10.112, 17.33], [0.834, 6.442, 21.146], [9.963, 9.947, 22.606], [5.85, 6.457, 19.043], [5.99, 4.668, 17.151], [1.48, 5.053, 13.655], [5.954, 9.889, 18.924], [3.414, 6.592, 18.566], [9.962, 2.947, 22.608], [7.521, 2.944, 22.663], [3.421, 1.192, 22.243], [7.202, 1.195, 20.845], [5.949, 8.062, 17.039], [8.668, 4.694, 22.237], [4.565, 4.782, 18.535], [2.273, 9.941, 22.669], [0.836, 2.944, 21.14], [9.925, 1.201, 20.652], [2.861, 2.905, 15.936], [4.845, 1.069, 18.48], [8.396, 2.672, 18.282], [9.527, 4.885, 14.322], [3.66, 1.559, 14.414], [3.422, 8.191, 22.246], [10.777, 0.91, 16.912], [2.108, 6.721, 17.049], [6.084, 6.445, 21.136], [7.198, 4.695, 20.846], [8.669, 8.193, 22.238], [3.392, 10.025, 18.849], [7.398, 3.082, 16.527], [4.674, 1.195, 20.658], [3.166, 6.593, 15.355], [7.522, 6.445, 22.661], [4.715, 9.947, 22.615], [9.806, 8.236, 18.489], [4.673, 8.198, 20.659], [4.528, 8.32, 18.559], [8.671, 1.195, 22.235], [1.95, 1.193, 20.854], [0.837, 9.942, 21.139], [3.33, 8.577, 16.84], [9.905, 4.75, 18.542], [3.296, 1.391, 17.207], [6.084, 2.944, 21.137], [8.568, 7.876, 16.914], [8.722, 2.186, 15.402], [10.957, 3.012, 19.0], [1.948, 4.695, 20.858], [2.275, 6.442, 22.676], [4.718, 6.445, 22.612], [0.628, 9.972, 19.024], [7.523, 9.945, 22.664], [7.52, 5.756, 12.778], [2.994, 4.322, 17.372], [9.919, 4.7, 20.653], [4.671, 4.698, 20.656], [9.963, 6.444, 22.617], [6.361, 1.175, 16.944], [1.95, 8.189, 20.857], [7.215, 9.721, 16.741], [6.084, 9.945, 21.14], [7.229, 6.336, 17.485], [8.651, 6.425, 18.952], [7.2, 8.195, 20.847], [0.576, 5.579, 16.199], [8.612, 4.792, 16.984], [8.615, 9.906, 15.276], [3.41, 5.608, 13.613], [9.46, 5.889, 12.688], [6.492, 7.361, 12.374], [5.795, 9.498, 14.879], [0.917, 3.098, 15.352], [6.006, 1.015, 13.016], [5.155, 2.698, 13.618], [0.802, 8.316, 17.085], [1.565, 2.568, 11.402], [6.598, 3.867, 14.572], [4.731, 7.885, 15.392], [0.679, 6.349, 18.849], [9.292, 6.609, 15.449], [3.163, 7.257, 12.383], [10.268, 1.123, 14.851]]}, "run_times": ["melt and quench of 2 cells with the learned potential PET-MAD, 64 runs (162 atoms): 2,016 to 4,498 s each on 4 vCPUs (AMD EPYC, Intel Xeon).", "r²SCAN relaxation, 128 runs (162 atoms): 100 to 1,011 s each on 16 vCPUs (AMD EPYC, Intel Xeon).", "HSE06 single point, 4 runs (162 atoms): 415 to 846 s each on 16 vCPUs (AMD EPYC, Intel Xeon)."]}